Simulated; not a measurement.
{"formula": "Ba2MgGa2", "space_group": "C2/m", "property": "plasma frequency and Fermi velocity", "method": {"name": "r²SCAN", "program": "The DFT code and BoltzTraP2 26.3.1", "known_error": "In our tests on 28 metals, its plasma frequencies missed the measured ones by 13% in the median and were mostly too high, most of all in the magnets Fe and FeSn, at 1.7 and 2.6 times the measured."}, "notes": ["BoltzTraP2 interpolated the bands from 1498 irreducible k-points. The sums over the Fermi surface are at 300 K, without spin–orbit coupling. The plasma frequency is Drude's, unscreened. All electrons are taken to have one mean free path λ, which isn't calculated. Correlations that make electrons heavier are left out."], "values": {"plasma_frequency_eV": 2.13, "rms_fermi_velocity_1e5_m_per_s": 2.91, "resistivity_times_mean_free_path_1e-16_ohm_m2": 33.0, "lowest_plasma_frequency_eV": 1.77, "highest_plasma_frequency_eV": 2.37, "resistivity_times_mean_free_path_along_best_axis_1e-16_ohm_m2": 28.2, "resistivity_times_mean_free_path_along_worst_axis_1e-16_ohm_m2": 47.9}, "structure": {"cell": {"a": 11.487, "b": 5.248, "c": 11.677, "beta": 115.58}, "sites": [["Ba", "4i", 0.0919, 0, 0.3811], ["Ba", "4i", 0.3121, 0, 0.8266], ["Mg", "4i", 0.3589, 0, 0.1374], ["Ga", "4i", 0.0778, 0, 0.9478], ["Ga", "4i", 0.4023, 0, 0.3983]], "relaxed_in": "r²SCAN", "starting_structure": "a calculated one from the Alexandria database"}, "ground_state": {"method": "r²SCAN", "program": "dft", "energy_above_hull_meV_per_atom": 39, "magnetic_order": "none"}, "notes_on_the_results": {"notes": ["The plasma frequency is 2.37 eV at 10° from [10−1], 2.22 along b and 1.77 at 9° from [101], with a root mean square of 2.13. On their own k-mesh, these sums have 0.66 states per eV and atom at the Fermi level.", "The resistivity times λ is 28.2 × 10⁻¹⁶ Ω m² at 12° from [10−1], 29.0 along b and 47.9 at 11° from [101], with a harmonic mean of 33.0."]}, "run_times": {"this_property": ["r²SCAN single point with band energies, 7 runs (10 atoms, 192 k-points): from 11 s (bands at 69 k-points) to 56 s (bands at 1,498 k-points) on 16 vCPUs (AMD EPYC), summing to 2.9 min.", "BoltzTraP2, band interpolation and Boltzmann transport, 4 runs (10 atoms, 6 bands): from 2 s (69 irreducible k-points) to 10 s (1,498 irreducible k-points) on 4 vCPUs (Intel Xeon), summing to 17 s.", "Together these used 48 vCPU-minutes."]}}